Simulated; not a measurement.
{"formula": "NiSO4·H2O", "space_group": "C2/c", "property": "band gap and magnetic moments under pressure", "method": {"name": "r²SCAN+U (U = 2.4 eV on Ni), from cells of slightly less and more volume with the shape and atoms relaxed, at 0 K", "program": "dft", "known_error": "In our tests of r²SCAN on nine mostly stiff crystals without moments, the gap's dE/d ln V was on average 1.0 eV from the measured one and its dE/dP 7 meV per GPa, though a soft crystal's error per GPa can be many times that, and those tests say nothing of a magnet's slopes."}, "notes": ["The remaining notes are on the crystal's structure and ground state.", "In our tests on oxides of divalent Mn or Ni, the gap in r²SCAN with a U was mostly too narrow, by up to 1.8 eV.", "r²SCAN+U can choose the wrong magnetic order, or give one to a crystal that really has none."], "structure": {"cell": {"a": 6.762, "b": 7.694, "c": 7.409, "beta": 116.81}, "sites": [["Ni", "4c", 0.25, 0.25, 0], ["H", "8f", 0.0872, 0.0454, 0.7038], ["S", "4e", 0, 0.4107, 0.25], ["O", "4e", 0, 0.8793, 0.25], ["O", "8f", 0.0162, 0.302, 0.0943], ["O", "8f", 0.2009, 0.4766, 0.8424]], "relaxed_in": "r²SCAN+U (U = 2.4 eV on Ni)", "starting_structure": "a measured one from the Crystallography Open Database"}, "values": {"gap_slope_with_pressure_meV_per_GPa": 46.0, "gap_slope_with_log_volume_eV": -2.91, "least_direct_gap_slope_with_log_volume_eV": -3.3, "log_moment_slope_with_log_volume": 0.0, "hydrostatic_bulk_modulus_GPa": 63.3}, "measured": ["The measured bulk modulus is about 60 GPa, by compression (quoted by Wildner et al., IUCrJ, 2022).", "Crystals usually soften as they warm, so a modulus that is measured at room temperature tends to lie below the true one at 0 K.", "Measured: bulk modulus 60 GPa (monoclinic kieserite type (alpha), high-pressure crystallography)."], "ground_state": {"method": "r²SCAN+U", "program": "dft", "energy_above_hull_meV_per_atom": 0, "band_gap_eV": 4.35, "magnetic_order": "antiferromagnetic"}, "notes_on_the_results": {"notes": ["With 2% less and more volume (steps of 0.02 in ln V), and the shape and atoms relaxed, in the same magnetic order, the pressure changes by +1.33 and −1.20 GPa, which is a bulk modulus of 63.3 GPa. Each 1% of volume changes a by 0.16%, b by 0.39% and c by 0.29%, and the angles too.", "The r²SCAN+U gap changes by +54 meV when squeezed and by −62 meV when stretched, so dE/d ln V is −2.91 eV and dE/dP is 46.0 meV per GPa.", "The least direct gap changes by +64 meV when squeezed and by −68 meV when stretched, so its dE/d ln V is −3.30 eV and its dE/dP is 52.1 meV per GPa.", "The integral of the spin density's size, which is 0.22 μB per atom, changes by 0.00% when squeezed and by 0.00% when stretched, so d ln m/d ln V is 0.00."]}, "run_times": {"this_property": ["r²SCAN+U relaxation in a fixed cell, 7 runs (36 atoms, 120 k-points, spin-polarised): from 58 s (3 steps) to 5.5 min (6 steps) on 16 vCPUs (AMD EPYC), summing to 15 min.", "r²SCAN+U single point with band energies, 3 runs (36 atoms, 120 k-points, bands at 55 k-points, spin-polarised): 31 to 64 s each on 16 vCPUs, summing to 2.3 min.", "Together these used 4.6 vCPU-hours."]}}